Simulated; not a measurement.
{"formula": "C8H4N2S2", "space_group": "P2_1/c", "property": "refractive index and optical absorption", "method": {"name": "r²SCAN+rVV10 by independent particles, moved to HSE06's gap, without excitons, local fields, phonons or spin–orbit coupling", "program": "dft", "known_error": "In our tests on three crystals of molecules or rare-gas atoms the refractive index was 6 to 9% too high, partly because their relaxed cells are denser than the measured ones."}, "notes": ["Local fields, which are strong in a molecule or a molecular ion, would lower the index most along its bonds, and can halve the birefringence.", "The onsets rest on HSE06's gap, which is too narrow in such crystals, and leave out excitons, which lower a real edge and so take back much of that error, or reverse it. In our two tests, that gap lay 0.3 and 0.4 eV above the measured edge of absorption.", "The remaining notes are on the crystal's structure and ground state.", "In a crystal of molecules, the gap in r²SCAN+rVV10 was typically 35 to 45% narrower than by G₀W₀ in our tests."], "values": {"refractive_index_at_long_wavelengths": 2.04, "electronic_permittivity": 4.15, "refractive_index_at_589_nm": 2.14, "refractive_index_at_589_nm_by_polarisation": {"at 29° from a": 1.66, "at 59° from c": 2.3, "along b": 2.38}, "birefringence_at_long_wavelengths": 0.613, "birefringence_at_589_nm": 0.722, "abbe_number": 13, "onset_of_direct_absorption_at_1_per_μm_eV": 3.74, "onset_above_band_gap_eV": 0.01, "onset_of_direct_absorption_at_10_per_μm_eV": 3.79, "direct_absorption_at_589_nm_per_μm": 0, "efficiency_of_an_ideal_solar_cell_0.5_μm_thick_by_direct_absorption_percent": 0.4}, "structure": {"cell": {"a": 3.816, "b": 15.897, "c": 6.937, "beta": 120.06}, "sites": [["C", "4e", 0.0167, 0.0844, 0.0567], ["C", "4e", 0.2971, 0.5527, 0.6504], ["C", "4e", 0.3188, 0.0312, 0.2095], ["C", "4e", 0.3175, 0.7023, 0.5823], ["H", "4e", 0.4062, 0.7323, 0.0991], ["H", "4e", 0.4404, 0.556, 0.1345], ["N", "4e", 0.0077, 0.6694, 0.4116], ["S", "4e", 0.384, 0.1346, 0.6989]], "relaxed_in": "r²SCAN+rVV10", "starting_structure": "a measured one from the Crystallography Open Database"}, "ground_state": {"method": "r²SCAN+rVV10", "program": "dft", "energy_above_hull_meV_per_atom": 226, "magnetic_order": "none"}, "notes_on_the_results": {"notes": ["Every transition is moved up by 0.67 eV, which makes the least direct gap 3.73 eV, as in HSE06. That is also its band gap, to within 0.02 eV.", "The transition across r²SCAN+rVV10's least direct gap, at Γ, is weak: its Kane energy 2|p|²/m is 0.38 eV, as a mean over polarisations. The first transition at that point whose mean Kane energy is 1 eV or more lies 0.04 eV higher. But absorption is strong just above that gap, so the transition across the least direct gap doesn't describe the edge.", "Some polarisation reaches 1 per μm at 3.73 eV, and at 4.08 eV all of them do, a spread of 0.35 eV. The first polarisation lies along b and the last at 27° from c, 90° apart.", "Up to 11 eV, the mean ε₂, smoothed by 0.1 eV, has 5 peaks, of which the lowest in energy and the most prominent are 5.0 at 4.2 eV, 8.3 at 4.6 eV, 3.2 at 6.6 eV and 3.1 at 9.0 eV."]}, "run_times": {"this_property": ["HSE06 single point with band energies (32 atoms, 18 k-points, bands at 9 k-points): 18 s on 16 vCPUs (AMD EPYC).", "r²SCAN+rVV10 single point with independent-particle optics (32 atoms, 48 k-points, 12-point k-mesh for the optics, 142 bands, k·p interpolation between the k-points): 22 s on 16 vCPUs (AMD EPYC).", "r²SCAN+rVV10 single point with independent-particle optics (32 atoms, 48 k-points, 1 k-point for the optics, 47 empty bands): 15 s on 16 vCPUs (AMD EPYC).", "Together these used 15 vCPU-minutes."]}}